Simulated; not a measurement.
{"series": "H₂O splitting across the bonds of amorphous Na₂Si₂O₅", "what_changes": "the bond", "about": "These values are gathered from the members' own records, and the series may have further members that aren't given here. A pair of members is compared in the methods that have both. The methods disagree on it if two put it in opposite orders, each by more than any stated margin, and it's otherwise too close to tell if one is within that margin. Signs are counted likewise. A percentage is null where the mean size is within the margin. Agreement between methods doesn't show that they're right.", "quantities": [{"quantity": "the lowest top over the free gas, in eV", "methods_and_checks": ["Plane-wave PAW DFT in VASP 6.6.1, at Γ, in periodic amorphous cells with no surface, which a learned potential quenched or annealed and DFT relaxed. The learned potential PET-MAD searched the bonds, and r²SCAN+rVV10 repeated a few. The other methods are single points at its structures. A molecule H–Y splits across a bond M–X, to give M–Y and X–H. It reacts, with no second one to help it, and energies have no zero-point term. A top is a path's highest saddle, and its barrier counts from the lowest minimum found before it, inside the film. A lowest value is among the few bonds that DFT repeated, and a typical one is a mean over about three near the potential's median. Energies over the free gas include the strain of making room in a cell of fixed volume, which a surface would spare, and which can outweigh the bonds' own energies in a dense film or for a large molecule. At a metal, Y usually ends among several cations, of which M is only one and needn't be the nearest, so a film's different bonds can give much the same products. In a silicate X may have no second Si, so that the reaction there cuts no bridge between two Si. These reactions missed our thin check against measurements: the lowest energies of reaction were about 1.1 eV (530%) too low, the measured ones lay between our lowest and typical ones, and one of three orders was wrong. In small molecules all four functionals put such tops about 0.2 eV (15%) under CCSD(T)'s, so their agreement doesn't bound the error. A typical value is also unsure by about 0.2 eV (11 to 27%), from the choice of bonds. In films with a metal, a harder search moved values by up to 0.4 eV (about half their size), and a large molecule's typical ones by far more."], "members": [{"member": "Na–O", "note": "Of the 5 bonds studied, the molecule gives products that would hardly last at 1. With the gas taken from the path's start, the film relaxes to a form 0.20 eV over its first, so energies over the bare film may be too high by as much, and the barrier off by as much.", "r²SCAN+rVV10": -0.72, "r²SCAN": -0.54, "rev-vdW-DF2": -0.54, "PBE0-D3(BJ)": -0.63}, {"member": "Si–O", "note": "M and X stay bonded.", "r²SCAN+rVV10": -0.06, "r²SCAN": 0.16, "rev-vdW-DF2": 0.13, "PBE0-D3(BJ)": 0.08}], "agreement": {"margin": 0.1, "all methods": {"on_each_member's_sign": {"agree": 1, "disagree": 0, "too_close_to_tell": 1}, "on_each_pair's_order": {"agree": 1, "disagree": 0}}, "r²SCAN against r²SCAN+rVV10": {"on_each_member's_sign": {"agree": 1, "disagree": 0, "too_close_to_tell": 1}, "on_each_pair's_order": {"agree": 1, "disagree": 0}, "mean_difference": 0.2, "mean_absolute_difference_as_percent_of_the_mean_size": 51.3, "mean_absolute_difference_in_changes_between_members_as_percent_of_their_mean_size": 6.1}, "rev-vdW-DF2 against r²SCAN+rVV10": {"on_each_member's_sign": {"agree": 1, "disagree": 0, "too_close_to_tell": 1}, "on_each_pair's_order": {"agree": 1, "disagree": 0}, "mean_difference": 0.185, "mean_absolute_difference_as_percent_of_the_mean_size": 47.4, "mean_absolute_difference_in_changes_between_members_as_percent_of_their_mean_size": 1.5}, "PBE0-D3(BJ) against r²SCAN+rVV10": {"on_each_member's_sign": {"agree": 1, "disagree": 0, "too_close_to_tell": 1}, "on_each_pair's_order": {"agree": 1, "disagree": 0}, "mean_difference": 0.115, "mean_absolute_difference_as_percent_of_the_mean_size": 29.5, "mean_absolute_difference_in_changes_between_members_as_percent_of_their_mean_size": 7.6}}}, {"quantity": "the barrier at the bond with the lowest top, in eV", "methods_and_checks": ["Plane-wave PAW DFT in VASP 6.6.1, at Γ, in periodic amorphous cells with no surface, which a learned potential quenched or annealed and DFT relaxed. The learned potential PET-MAD searched the bonds, and r²SCAN+rVV10 repeated a few. The other methods are single points at its structures. A molecule H–Y splits across a bond M–X, to give M–Y and X–H. It reacts, with no second one to help it, and energies have no zero-point term. A top is a path's highest saddle, and its barrier counts from the lowest minimum found before it, inside the film. A lowest value is among the few bonds that DFT repeated, and a typical one is a mean over about three near the potential's median. Energies over the free gas include the strain of making room in a cell of fixed volume, which a surface would spare, and which can outweigh the bonds' own energies in a dense film or for a large molecule. At a metal, Y usually ends among several cations, of which M is only one and needn't be the nearest, so a film's different bonds can give much the same products. In a silicate X may have no second Si, so that the reaction there cuts no bridge between two Si. These reactions missed our thin check against measurements: the lowest energies of reaction were about 1.1 eV (530%) too low, the measured ones lay between our lowest and typical ones, and one of three orders was wrong. In small molecules all four functionals put such tops about 0.2 eV (15%) under CCSD(T)'s, so their agreement doesn't bound the error. A typical value is also unsure by about 0.2 eV (11 to 27%), from the choice of bonds. In films with a metal, a harder search moved values by up to 0.4 eV (about half their size), and a large molecule's typical ones by far more."], "members": [{"member": "Na–O", "note": "Of the 5 bonds studied, the molecule gives products that would hardly last at 1. With the gas taken from the path's start, the film relaxes to a form 0.20 eV over its first, so energies over the bare film may be too high by as much, and the barrier off by as much.", "r²SCAN+rVV10": 0.53, "r²SCAN": 0.53, "rev-vdW-DF2": 0.56, "PBE0-D3(BJ)": 0.55}, {"member": "Si–O", "note": "M and X stay bonded.", "r²SCAN+rVV10": 0.71, "r²SCAN": 0.71, "rev-vdW-DF2": 0.66, "PBE0-D3(BJ)": 0.72}], "agreement": {"margin": 0.1, "all methods": {"on_each_member's_sign": {"agree": 2, "disagree": 0}, "on_each_pair's_order": {"agree": 0, "disagree": 0, "too_close_to_tell": 1}}, "r²SCAN against r²SCAN+rVV10": {"on_each_member's_sign": {"agree": 2, "disagree": 0}, "on_each_pair's_order": {"agree": 1, "disagree": 0}, "mean_difference": 0.0, "mean_absolute_difference_as_percent_of_the_mean_size": 0.0, "mean_absolute_difference_in_changes_between_members_as_percent_of_their_mean_size": 0.0}, "rev-vdW-DF2 against r²SCAN+rVV10": {"on_each_member's_sign": {"agree": 2, "disagree": 0}, "on_each_pair's_order": {"agree": 0, "disagree": 0, "too_close_to_tell": 1}, "mean_difference": -0.01, "mean_absolute_difference_as_percent_of_the_mean_size": 6.5, "mean_absolute_difference_in_changes_between_members_as_percent_of_their_mean_size": 44.4}, "PBE0-D3(BJ) against r²SCAN+rVV10": {"on_each_member's_sign": {"agree": 2, "disagree": 0}, "on_each_pair's_order": {"agree": 1, "disagree": 0}, "mean_difference": 0.015, "mean_absolute_difference_as_percent_of_the_mean_size": 2.4, "mean_absolute_difference_in_changes_between_members_as_percent_of_their_mean_size": 5.6}}}, {"quantity": "the lowest energy of reaction, in eV", "methods_and_checks": ["Plane-wave PAW DFT in VASP 6.6.1, at Γ, in periodic amorphous cells with no surface, which a learned potential quenched or annealed and DFT relaxed. The learned potential PET-MAD searched the bonds, and r²SCAN+rVV10 repeated a few. The other methods are single points at its structures. A molecule H–Y splits across a bond M–X, to give M–Y and X–H. It reacts, with no second one to help it, and energies have no zero-point term. A top is a path's highest saddle, and its barrier counts from the lowest minimum found before it, inside the film. A lowest value is among the few bonds that DFT repeated, and a typical one is a mean over about three near the potential's median. Energies over the free gas include the strain of making room in a cell of fixed volume, which a surface would spare, and which can outweigh the bonds' own energies in a dense film or for a large molecule. At a metal, Y usually ends among several cations, of which M is only one and needn't be the nearest, so a film's different bonds can give much the same products. In a silicate X may have no second Si, so that the reaction there cuts no bridge between two Si. These reactions missed our thin check against measurements: the lowest energies of reaction were about 1.1 eV (530%) too low, the measured ones lay between our lowest and typical ones, and one of three orders was wrong. In small molecules all four functionals put such tops about 0.2 eV (15%) under CCSD(T)'s, so their agreement doesn't bound the error. A typical value is also unsure by about 0.2 eV (11 to 27%), from the choice of bonds. In films with a metal, a harder search moved values by up to 0.4 eV (about half their size), and a large molecule's typical ones by far more."], "members": [{"member": "Na–O", "note": "With the final settings the products lie 0.03 eV under the top, so they would hardly last, and this top doesn't count as the lowest.", "r²SCAN+rVV10": -1.05, "r²SCAN": -0.86, "rev-vdW-DF2": -0.89, "PBE0-D3(BJ)": -0.97}, {"member": "Si–O", "r²SCAN+rVV10": -1.45, "r²SCAN": -1.24, "rev-vdW-DF2": -1.21, "PBE0-D3(BJ)": -1.34}], "agreement": {"margin": 0.1, "all methods": {"on_each_member's_sign": {"agree": 2, "disagree": 0}, "on_each_pair's_order": {"agree": 1, "disagree": 0}}, "r²SCAN against r²SCAN+rVV10": {"on_each_member's_sign": {"agree": 2, "disagree": 0}, "on_each_pair's_order": {"agree": 1, "disagree": 0}, "mean_difference": 0.2, "mean_absolute_difference_as_percent_of_the_mean_size": 16.0, "mean_absolute_difference_in_changes_between_members_as_percent_of_their_mean_size": 5.0}, "rev-vdW-DF2 against r²SCAN+rVV10": {"on_each_member's_sign": {"agree": 2, "disagree": 0}, "on_each_pair's_order": {"agree": 1, "disagree": 0}, "mean_difference": 0.2, "mean_absolute_difference_as_percent_of_the_mean_size": 16.0, "mean_absolute_difference_in_changes_between_members_as_percent_of_their_mean_size": 20.0}, "PBE0-D3(BJ) against r²SCAN+rVV10": {"on_each_member's_sign": {"agree": 2, "disagree": 0}, "on_each_pair's_order": {"agree": 1, "disagree": 0}, "mean_difference": 0.095, "mean_absolute_difference_as_percent_of_the_mean_size": 7.6, "mean_absolute_difference_in_changes_between_members_as_percent_of_their_mean_size": 7.5}}}, {"quantity": "a typical top over the free gas, in eV", "methods_and_checks": ["Plane-wave PAW DFT in VASP 6.6.1, at Γ, in periodic amorphous cells with no surface, which a learned potential quenched or annealed and DFT relaxed. The learned potential PET-MAD searched the bonds, and r²SCAN+rVV10 repeated a few. The other methods are single points at its structures. A molecule H–Y splits across a bond M–X, to give M–Y and X–H. It reacts, with no second one to help it, and energies have no zero-point term. A top is a path's highest saddle, and its barrier counts from the lowest minimum found before it, inside the film. A lowest value is among the few bonds that DFT repeated, and a typical one is a mean over about three near the potential's median. Energies over the free gas include the strain of making room in a cell of fixed volume, which a surface would spare, and which can outweigh the bonds' own energies in a dense film or for a large molecule. At a metal, Y usually ends among several cations, of which M is only one and needn't be the nearest, so a film's different bonds can give much the same products. In a silicate X may have no second Si, so that the reaction there cuts no bridge between two Si. These reactions missed our thin check against measurements: the lowest energies of reaction were about 1.1 eV (530%) too low, the measured ones lay between our lowest and typical ones, and one of three orders was wrong. In small molecules all four functionals put such tops about 0.2 eV (15%) under CCSD(T)'s, so their agreement doesn't bound the error. A typical value is also unsure by about 0.2 eV (11 to 27%), from the choice of bonds. In films with a metal, a harder search moved values by up to 0.4 eV (about half their size), and a large molecule's typical ones by far more."], "members": [{"member": "Na–O", "note": "It's over 3 bonds. The potential found a path of this reaction's own at only 13 of 24 random bonds. M and X stay bonded at 3 of them.", "r²SCAN+rVV10": 0.43, "r²SCAN": 0.64, "rev-vdW-DF2": 0.74, "PBE0-D3(BJ)": 0.58}, {"member": "Si–O", "note": "It's over 3 bonds. M and X stay bonded at 2 of them. A doubt at one of them: With the gas taken from the path's start, the film relaxes to a form 0.58 eV over its first, so energies over the bare film may be too high by as much, and the barrier off by as much. A doubt at one of them: The path's stretches weren't all joined by saddles' own descents, so it may have a further hump.", "r²SCAN+rVV10": 1.06, "r²SCAN": 1.27, "rev-vdW-DF2": 1.15, "PBE0-D3(BJ)": 1.16}], "agreement": {"margin": 0.1, "all methods": {"on_each_member's_sign": {"agree": 2, "disagree": 0}, "on_each_pair's_order": {"agree": 1, "disagree": 0}}, "r²SCAN against r²SCAN+rVV10": {"on_each_member's_sign": {"agree": 2, "disagree": 0}, "on_each_pair's_order": {"agree": 1, "disagree": 0}, "mean_difference": 0.21, "mean_absolute_difference_as_percent_of_the_mean_size": 28.2, "mean_absolute_difference_in_changes_between_members_as_percent_of_their_mean_size": 0.0}, "rev-vdW-DF2 against r²SCAN+rVV10": {"on_each_member's_sign": {"agree": 2, "disagree": 0}, "on_each_pair's_order": {"agree": 1, "disagree": 0}, "mean_difference": 0.2, "mean_absolute_difference_as_percent_of_the_mean_size": 26.8, "mean_absolute_difference_in_changes_between_members_as_percent_of_their_mean_size": 34.9}, "PBE0-D3(BJ) against r²SCAN+rVV10": {"on_each_member's_sign": {"agree": 2, "disagree": 0}, "on_each_pair's_order": {"agree": 1, "disagree": 0}, "mean_difference": 0.125, "mean_absolute_difference_as_percent_of_the_mean_size": 16.8, "mean_absolute_difference_in_changes_between_members_as_percent_of_their_mean_size": 7.9}}}, {"quantity": "a typical energy of reaction, in eV", "methods_and_checks": ["Plane-wave PAW DFT in VASP 6.6.1, at Γ, in periodic amorphous cells with no surface, which a learned potential quenched or annealed and DFT relaxed. The learned potential PET-MAD searched the bonds, and r²SCAN+rVV10 repeated a few. The other methods are single points at its structures. A molecule H–Y splits across a bond M–X, to give M–Y and X–H. It reacts, with no second one to help it, and energies have no zero-point term. A top is a path's highest saddle, and its barrier counts from the lowest minimum found before it, inside the film. A lowest value is among the few bonds that DFT repeated, and a typical one is a mean over about three near the potential's median. Energies over the free gas include the strain of making room in a cell of fixed volume, which a surface would spare, and which can outweigh the bonds' own energies in a dense film or for a large molecule. At a metal, Y usually ends among several cations, of which M is only one and needn't be the nearest, so a film's different bonds can give much the same products. In a silicate X may have no second Si, so that the reaction there cuts no bridge between two Si. These reactions missed our thin check against measurements: the lowest energies of reaction were about 1.1 eV (530%) too low, the measured ones lay between our lowest and typical ones, and one of three orders was wrong. In small molecules all four functionals put such tops about 0.2 eV (15%) under CCSD(T)'s, so their agreement doesn't bound the error. A typical value is also unsure by about 0.2 eV (11 to 27%), from the choice of bonds. In films with a metal, a harder search moved values by up to 0.4 eV (about half their size), and a large molecule's typical ones by far more."], "members": [{"member": "Na–O", "note": "It's over 3 bonds. The potential found a path of this reaction's own at only 13 of 24 random bonds. M and X stay bonded at 3 of them.", "r²SCAN+rVV10": 0.26, "r²SCAN": 0.46, "rev-vdW-DF2": 0.5, "PBE0-D3(BJ)": 0.37}, {"member": "Si–O", "note": "It's over 3 bonds. M and X stay bonded at 2 of them. A doubt at one of them: With the gas taken from the path's start, the film relaxes to a form 0.58 eV over its first, so energies over the bare film may be too high by as much, and the barrier off by as much.", "r²SCAN+rVV10": -0.02, "r²SCAN": 0.19, "rev-vdW-DF2": 0.16, "PBE0-D3(BJ)": 0.08}], "agreement": {"margin": 0.1, "all methods": {"on_each_member's_sign": {"agree": 1, "disagree": 0, "too_close_to_tell": 1}, "on_each_pair's_order": {"agree": 1, "disagree": 0}}, "r²SCAN against r²SCAN+rVV10": {"on_each_member's_sign": {"agree": 1, "disagree": 0, "too_close_to_tell": 1}, "on_each_pair's_order": {"agree": 1, "disagree": 0}, "mean_difference": 0.205, "mean_absolute_difference_as_percent_of_the_mean_size": 146.4, "mean_absolute_difference_in_changes_between_members_as_percent_of_their_mean_size": 3.6}, "rev-vdW-DF2 against r²SCAN+rVV10": {"on_each_member's_sign": {"agree": 1, "disagree": 0, "too_close_to_tell": 1}, "on_each_pair's_order": {"agree": 1, "disagree": 0}, "mean_difference": 0.21, "mean_absolute_difference_as_percent_of_the_mean_size": 150.0, "mean_absolute_difference_in_changes_between_members_as_percent_of_their_mean_size": 21.4}, "PBE0-D3(BJ) against r²SCAN+rVV10": {"on_each_member's_sign": {"agree": 1, "disagree": 0, "too_close_to_tell": 1}, "on_each_pair's_order": {"agree": 1, "disagree": 0}, "mean_difference": 0.105, "mean_absolute_difference_as_percent_of_the_mean_size": 75.0, "mean_absolute_difference_in_changes_between_members_as_percent_of_their_mean_size": 3.6}}}]}